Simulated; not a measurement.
{"formula": "KSbTeO6", "space_group": "P312", "property": "refractive index and optical absorption", "method": {"name": "r²SCAN by independent particles, moved to HSE06's gap, without excitons, local fields, phonons or spin–orbit coupling", "program": "dft", "known_error": "In our tests on 54 crystals with direct gaps over 1.2 eV, it missed the refractive index measured below the gap by 3% on average, while Abbe numbers were about a quarter too high, and absorption near the edge was often only half the measured."}, "notes": ["If p, d or f levels of Sb and Te form a band edge, spin–orbit coupling mixes them, which can brighten a weak or forbidden transition, though not one that parity forbids.", "The remaining notes are on the crystal's structure and ground state.", "The gap in r²SCAN is typically 20 to 30% too narrow, by our tests."], "structure": {"cell": {"a": 5.247, "c": 5.983}, "sites": [["K", "1a", 0, 0, 0], ["Sb", "1d", "1/3", "2/3", 0.5], ["Te", "1f", "2/3", "1/3", 0.5], ["O", "6l", 0.3867, 0.0083, 0.6836]], "relaxed_in": "r²SCAN", "starting_structure": "a guess, made by putting other elements into a known structure and scaling its cell"}, "values": {"refractive_index_at_long_wavelengths": 1.72, "electronic_permittivity": 2.97, "refractive_index_at_589_nm": 1.75, "refractive_index_at_589_nm_by_polarisation": {"across c": 1.77, "along c": 1.7}, "birefringence_at_long_wavelengths": 0.064, "birefringence_at_589_nm": 0.069, "abbe_number": 42, "onset_of_direct_absorption_at_1_per_μm_eV": 5.25, "onset_above_band_gap_eV": 0.64, "onset_of_direct_absorption_at_10_per_μm_eV": 5.48, "direct_absorption_at_589_nm_per_μm": 0, "efficiency_of_an_ideal_solar_cell_0.5_μm_thick_by_direct_absorption_percent": 0.0}, "ground_state": {"method": "r²SCAN", "program": "dft", "energy_above_hull_meV_per_atom": 0, "magnetic_order": "none"}, "notes_on_the_results": {"notes": ["Every transition is moved up by 1.08 eV, which makes the least direct gap 4.76 eV, as in HSE06. The band gap in HSE06 is 4.61 eV, and without phonons nothing is absorbed between the two.", "The transition across r²SCAN's least direct gap, at Γ, is weak: its Kane energy 2|p|²/m is 0.01 eV, as a mean over polarisations (0.02 across c and 0.00 along c). That is summed over the 2 transitions within about 0.03 eV of the lowest. The first transition at that point whose mean Kane energy is 1 eV or more lies 0.54 eV higher.", "Direct absorption that is under 1 per μm, but can still matter in a thick piece, begins at the least direct gap of 4.76 eV.", "The polarisations' onsets lie close together: their spread, from where one reaches 1 per μm to where all do, is 0.03 eV.", "Up to 12 eV, the mean ε₂, smoothed by 0.1 eV, has peaks of 1.9 at 6.4 eV and 6.0 at 10.5 eV.", "The onsets share the error of HSE06's gap. In our tests on crystals other than halides to which it gave 4 to 6 eV, HSE06 missed 14 measured band gaps by 0.4 eV on average, nearly always too narrow, and 28 edges of absorption by as much, either way."]}, "run_times": {"this_property": ["HSE06 single point with band energies (9 atoms, 4×4×4 k-mesh, bands at 1 k-point): 8 s on 16 vCPUs (AMD EPYC).", "r²SCAN single point with independent-particle optics (9 atoms, 150 k-points, 75-point k-mesh for the optics, 68 bands, k·p interpolation between the k-points): 25 s on 4 vCPUs (AMD EPYC).", "r²SCAN single point with independent-particle optics (9 atoms, 150 k-points, 1 k-point for the optics, 17 empty bands): 9 s on 4 vCPUs (AMD EPYC).", "Together these used 4.4 vCPU-minutes."]}}